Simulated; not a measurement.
{"step": "Ni(tmeda)Cl2* → NiCl2* + tmeda*", "covered_by": "Cl*, 8 in the cell, or 5.2 a nm²", "abbreviations": {"tmeda": "tetramethylethylenediamine, C6H16N2"}, "face": "NiSi(111)", "about": "Part of a network of reactions for the thermal atomic layer deposition of NiSi on itself. The slab was cut from the crystal at rev-vdW-DF2's lattice (a = 5.156, b = 3.364, c = 5.600 Å), and is 8.2 Å thick, with its lowest 57% of atoms held and Ni and Si outermost. In rev-vdW-DF2 it had the lowest surface energy, by only 1 to 3%, of 39 endings of 9 low-index faces that aren't polar, each in its smallest cell, at chemical potentials midway between those of the film's equilibria with its two neighbouring solids. In rev-vdW-DF2's tests of this slab with Cl, CO and an adatom, a finer k-mesh than the energies' moved an energy of adsorption by up to 0.01 eV (0.8%), a wider cell (where the site was the same) by 0.009 eV (0.7%), and more held layers by 0.03 eV (2.3%), where the percentages are of those energies' mean size.", "method": "Plane-wave PAW DFT in our DFT code. rev-vdW-DF2 made the structures and vibrations, from starts that learned potentials proposed, and r²SCAN+rVV10, optB88-vdW and RPBE are single points on those structures. optB88-vdW is close kin to rev-vdW-DF2, so their agreement shows little. RPBE has no dispersion, so it binds large fragments too weakly, to the slab and to each other. A star marks what is adsorbed. Energies are electronic, with no zero-point energy unless they say so. PET-MAD ran with D3 dispersion. The slab is Ni56Si64, with its lowest 68 atoms held, in a cell of 1.54 nm² by 27.5 Å, with a dipole correction. Its k-mesh is 2×2 shifted for structures and 3×3 shifted for energies, which are extrapolated from a Gaussian smearing of 0.2 eV. Each energy had a search for lower electronic states. rev-vdW-DF2's also tested for a magnet, and the other methods have spin only where it found one. In a bond or a structure the slab's atoms are marked (s) and the layer's (l), and z is from the slab's highest atom under the layer alone. Atoms count as bonded within 1.22 times the sum of their covalent radii plus 0.1 Å, and hollows of different stacking aren't told apart. Wavenumbers are with the slab held still, so by the reduced mass the stretch of a bond to one of its atoms is too low, by up to about half where that atom is much the lighter. The layer is held still too, so the stretch of a heavy atom's bond to one of its light atoms can be several times too low. The layer's copies are spectators, and whatever the equation names is added to them. Every structure has that same count, which stay whole on the slab but are arranged anew, and its energy is taken against the layer alone, as its own search arranged it, which needn't be the lowest way. What is added can squeeze the spectators into the rest of a small cell, which can cost more than on a wide face at this coverage. Only a metal atom that is added, bare or in a complex, may bond to spectators, and not if one of its ligands is their like. Any other bond to one counts as another species, and so as another step. Whether such a layer would form, or last at a process's temperature, isn't tested here. Each reactant and product is at its lowest found, in a cell of its own with the whole layer. But Ni(tmeda)Cl2* was sought by landing the free molecule, so a lower form may lie behind a barrier. A path may pass through such a form, and the values still count from the given one.", "the_layer_alone_in_rev-vdW-DF2": {"copies_by_their_bonds": {"Cl to 1 Si": 8}}, "search": "The learned potential PET-MAD began 64 scans, and refined the lowest. DFT tried 2 of its lowest paths, and a lower one may exist. Moves between sites, of the spectators too, are taken to be faster than the step.", "known_errors": ["Against 15 barriers of small molecules on Ru, Rh, Ir and NiAl, derived from measurements (three are those of functionals that match molecular beams, one of them RPBE), the mean absolute error was 0.41 eV (46% of the mean size) in rev-vdW-DF2, 0.50 (55%) in r²SCAN+rVV10, 0.35 (39%) in optB88-vdW and 0.16 (18%) in RPBE. On average rev-vdW-DF2 put the 7 from the gas 0.56 eV (77%) too low, the 5 splittings on the surface 0.29 eV (31%) too low and the 3 recombinations 0.28 eV (22%) too high. In rev-vdW-DF2, 29 differences between them of over 0.2 eV (0.87 on average) were 58% off, and 86% had the right sign. So rev-vdW-DF2 missed our pass mark (0.2 eV and 25%, with differences under 50% off and 85% right in sign). RPBE met it. Trends between faces are barely tested. No measured case had a halogen, a precursor or a large ligand, or was on Mo or a silicide.", "In all 26 whole reactions that were checked against tabulated enthalpies (of metal halides, carbonyls and RuO₄), all four methods put the way from the gaseous precursor to the film too far uphill, by a mean 1.6 to 1.9 eV a molecule (47% to 57% of the mean size). Their spread doesn't show this error, and how it's shared among the steps is unknown.", "That check is of clean faces. Among spectators only two values were checked, water's binding among O on Ru and CO's barrier to burning among O on Rh (with 0.44 of a layer, against the measured 0.5), and the mean absolute error was 0.18 eV (20% of the mean size) in rev-vdW-DF2, 0.33 (37%) in r²SCAN+rVV10, 0.18 (21%) in optB88-vdW and 0.27 (30%) in RPBE. These are too few for a pass.", "A lower arrangement may exist. A fragment that is no step's reactant has seldom had such a start.", "Of 161 random states and tops on covered faces, a search twice as long from another seed found one lower by over 0.1 eV for 29 (18%), by 1.12 eV at most, and only a higher one for 25. It found one for 1 of the 2 that had none.", "In 14 random cases with no spin in the narrower cells, VASP's r²SCAN+rVV10 gave the saddles' heights over their two ends within 0.008 eV of this program's on average (1.0% of their mean size), and 0.04 eV at worst."], "outcome": "On the lowest proposed path DFT couldn't converge this step's saddle, so the barrier is only an estimate, which may be too high or too low. The top is no stationary point: DFT relaxed it with its reacting coordinates held where PET-MAD's path was highest, and with springs on any other bond within the adsorbate that was about to part. ", "in_rev-vdW-DF2": {"apart": {"Ni(tmeda)Cl2*": "Cl to 1 Si (×2)"}, "at_the_top": {"bonds_to_the_slab_Å": {"Ni1–Si(s)": [2.5], "Cl26–Si(s)": [2.16], "Cl27–Ni(s)": [2.42], "Cl27–Si(s)": [2.45]}, "own_bonds_Å": {"Ni1–N6": 2.07, "C2–N6": 1.48, "N6–C7": 1.47, "N6–C11": 1.48, "C11–C14": 1.51, "Ni1–N17": 2.1, "C14–N17": 1.49, "N17–C18": 1.48, "N17–C22": 1.48, "Ni1–Cl26": 2.37, "Ni1–Cl27": 2.41}, "bader_charge_e": -0.38, "bader_charges_e": {"Ni1": 0.59, "C2": 0.29, "N6": -0.94, "C7": 0.3, "C11": 0.3, "C14": 0.3, "N17": -0.94, "C18": 0.29, "C22": 0.3, "Cl26": -0.69, "Cl27": -0.56}, "work_function_eV": {"the_layer_alone": 5.55, "with_it": 4.0}, "moment_of_the_cell_μB": 1.12, "wavenumbers_cm-1": "53 58 66 80 82 98 112 114 134 146 177 205 212 217 229 235 246 247 276 292 304 310 315 359 419 433 442 468 495 593 765 793 923 945 983 994 1011 1037 1051 1078 1086 1117 1147 1169 1196 1227 1231 1258 1276 1337 1369 1389 1395 1406 1418 1419 1420 1431 1435 1439 1443 1444 1450 1455 1467 2896 2906 2907 2909 2913 2940 2980 2995 3003 3004 3017 3028 3032 3054 3069 3075", "to_the_nearest_spectators_Å": ["H21–Cl(l) 2.55", "H19–Cl(l) 2.63", "H13–Cl(l) 2.94"]}}, "notes": ["Each method takes the free molecule at its own lowest spin, with 0 unpaired electrons in rev-vdW-DF2, but 2 in r²SCAN+rVV10 and 2 in RPBE. On the surface they all began from rev-vdW-DF2's spin, so one that favours another may bind it too weakly, by up to several tenths of an eV.", "Ni(tmeda)Cl2* is bound differently on the clean face (Ni to 1 Si; Cl to 1 Si (×2)), so the two faces' values are of unlike states.", "The clean face's top is no saddle.", "The two faces' tops are bound in unlike ways, so their difference includes a change of path.", "Where a top lies below the reactants or the products, the barrier is only the rise to the higher of those.", "In RPBE the reactant lies above the free molecule at this structure, so barriers and rates from that state mean little there."], "doubts": ["The barrier to getting through the layer from the gas has no estimate here, and may be what limits this step.", "Some of these results are doubtful; see the notes after them."], "notes_on_the_results": {"doubts": ["On PET-MAD 17 of 112 starts of Ni(tmeda)Cl2* on the clean face broke up, so it may split as it lands. Its state is only the lowest that stayed whole."]}, "run_times": ["a search for a fragment's layers with the learned potential PET-MAD (144 atoms): 4,273 s on 16 vCPUs (AMD EPYC).", "anneals by molecular dynamics, and relaxations with a learned potential, and not DFT (128 atoms): 38 s on one shared H100.", "relaxations with a learned potential, and not DFT (128 atoms): 1 s on one shared H100.", "rev-vdW-DF2 relaxation of a slab in our DFT code, 5 runs (128 atoms): 82 to 273 s each on 16 vCPUs (AMD EPYC, Intel Xeon).", "rev-vdW-DF2 single point on a slab in our DFT code, with a search for lower electronic states, 3 runs (128 atoms): 94 to 1,439 s each on 16 vCPUs (Intel Xeon).", "a search for a fragment's poses with the learned potential PET-MAD (147 atoms): 1,884 s on 16 vCPUs (AMD EPYC).", "a search for a step's saddles with the learned potential PET-MAD, 2 runs (147 to 155 atoms): 7,147 to 11,353 s each on 16 vCPUs (AMD EPYC, Intel Xeon).", "a search for a fragment's poses among spectators with the learned potential PET-MAD (155 atoms): 570 s on 16 vCPUs (AMD EPYC).", "rev-vdW-DF2 search for a saddle and its ends in our DFT code, with the learned potential PET-MAD choosing the steps (155 atoms): 20,626 s on 16 vCPUs (Intel Xeon).", "r²SCAN+rVV10 single point on a slab in our DFT code, with a search for lower electronic states (128 atoms): 222 s on 16 vCPUs (AMD EPYC).", "optB88-vdW single point on a slab in our DFT code, with a search for lower electronic states (128 atoms): 84 s on 16 vCPUs (AMD EPYC).", "RPBE single point on a slab in our DFT code, with a search for lower electronic states (128 atoms): 151 s on 16 vCPUs (Intel Xeon).", "rev-vdW-DF2 single point on a slab in our DFT code, with a search for lower electronic states (155 atoms): 414 s on 32 vCPUs (AMD EPYC).", "r²SCAN+rVV10 single point on a slab in our DFT code, with a search for lower electronic states (155 atoms): 408 s on 32 vCPUs (AMD EPYC).", "optB88-vdW single point on a slab in our DFT code, with a search for lower electronic states (155 atoms): 846 s on 32 vCPUs (Intel Xeon).", "RPBE single point on a slab in our DFT code, with a search for lower electronic states (155 atoms): 844 s on 32 vCPUs (Intel Xeon).", "rev-vdW-DF2 force constants of an adsorbate by finite differences in our DFT code, 5 runs (155 atoms): 2,301 to 6,720 s each on 16 vCPUs (Intel Xeon)."]}